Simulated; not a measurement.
{"formula": "K2Ce2NpS6", "space_group": "C2/m", "property": "relaxed structure and formation energy", "method": {"name": "r²SCAN+rVV10", "program": "dft", "known_error": "On compounds of Pa to Cm in our tests, with or without rVV10, it missed over 50 measured formation enthalpies by 0.07 to 0.08 eV per atom and 147 volumes by 2.2% on average."}, "notes": ["A learned potential took the relaxation's first steps, and DFT finished it. No distortion of lower symmetry was looked for, except any that an order of spins or orbitals brings, so the crystal may be unstable against one.", "The values with spin–orbit coupling rest on a further run, with no atom moved and the spins started along c. All the others leave it out. With Pa to Cm we haven't tested the coupling's effect on the formation energy against measurement, and it can differ much between functionals and between programs.", "The hull is built from a list of measured and predicted phases of these elements, in the same method. Most of those were relaxed by a learned potential and then loosely by DFT, which in a few left the potential's cell as it was.", "In our tests the cohesive energies of Th to Cm missed by up to 1 eV per atom.", "A label such as S1 counts that element's sites, in the structure's order.", "The formation energy is relative to bcc K, fcc Ce, α-Np and orthorhombic S₈.", "Our list of phases has no other structure of this formula, so none was compared.", "r²SCAN leaves the 4f electron of trivalent Ce at the Fermi level, which can make an insulator a metal. A partly filled 4f shell has several states in r²SCAN, and a calculation can end in one that is up to 0.1 eV per atom above the lowest.", "A partly filled 5f shell has several states in r²SCAN, and a calculation can end in one that is up to 0.1 eV per atom above the lowest, with another gap and another ranking of the magnetic orders.", "The moments on neptunium are the spins alone, without the orbital moment, which opposes the spin and is usually as large or larger. The real moments on neptunium, and their order, may be quite different, or they may vanish.", "Neptunium has no stable isotope, so this crystal is radioactive.", "r²SCAN+rVV10 can choose the wrong magnetic order, or give one to a crystal that really has none.", "The moment on Ce is the spin alone, without the orbital moment, which opposes the spin and is usually larger."], "caution": "Some of these results are doubtful; see the notes after them.", "values": {"formation_energy_eV_per_atom": -2.039, "energy_above_hull_meV_per_atom": 43, "cohesive_energy_eV_per_atom": 5.12, "band_gap_eV": 0.14, "gap_is_direct": false, "least_direct_gap_eV": 0.16, "density_g_per_cm3": 4.01, "volume_Å3_per_atom": 29.63, "magnetic_order": "ferromagnetic", "kind_of_order_is_decided_in_this_method": false, "net_moment_μB_per_formula_unit": 5.0, "formation_energy_with_spin_orbit_eV_per_atom": -2.036, "band_gap_with_spin_orbit_eV": 0.1, "dimensions_of_bonding": 3, "is_polar": false, "nearest_neighbours_Å": {"Np–S": 2.71, "Ce–S": 2.83, "K–S": 3.21}, "neighbours": {"K": "6 S (2 at 3.21, 2 at 3.22 and 2 at 3.27 Å) [KS₆ octahedron, angles 76 to 102°]", "Ce": "6 S (2 at 2.83, 2 at 2.85 and 2 at 2.86 Å) [CeS₆ octahedron, angles 82 to 97°]", "Np": "6 S (2 at 2.71 and 4 at 2.73 Å) [NpS₆ octahedron, angles 86 to 94°]", "S1": "1 Np at 2.71 Å, 2 Ce at 2.85 Å and 2 K at 3.21 Å", "S2": "1 Np at 2.73 Å, 2 Ce at 2.83 and 2.86 Å and 2 K at 3.22 and 3.27 Å"}, "lowest_mixture_of_other_formulas": [{"formula": "KCeS2", "space_group": "R-3m", "share_of_atoms": 0.364, "formation_energy_eV_per_atom": -2.144, "structure_is_from": "the Materials Project"}, {"formula": "Ce2NpS5", "space_group": "Pnma", "share_of_atoms": 0.364, "formation_energy_eV_per_atom": -2.255, "structure_is_by_analogy": true}, {"formula": "K2NpS3", "space_group": "C2/m", "share_of_atoms": 0.273, "formation_energy_eV_per_atom": -1.769, "structure_is_from": "Alexandria"}], "energy_above_that_mixture_meV_per_atom": 43}, "structure": {"cell": {"a": 7.205, "b": 12.372, "c": 7.703, "beta": 108.28}, "sites": [["K", "4g", 0, 0.17, 0], ["Ce", "4h", 0, 0.3346, 0.5], ["Np", "2c", 0, 0, 0.5], ["S", "4i", 0.2477, 0, 0.2986], ["S", "8j", 0.2264, 0.1618, 0.7007]], "relaxed_in": "r²SCAN+rVV10", "before_relaxation": {"source": "a calculated one from the Alexandria database", "space_group": "C2/m", "cell": {"a": 7.165, "b": 12.355, "c": 7.835, "beta": 107.7}, "sites": [["K", "4g", 0, 0.1682, 0], ["Ce", "4h", 0, 0.3345, 0.5], ["Np", "2c", 0, 0, 0.5], ["S", "4i", 0.2581, 0, 0.3044], ["S", "8j", 0.2272, 0.1656, 0.6949]]}}, "notes_on_the_results": {"notes": ["Through its 6 S, Ce shares edges with 3 Ce and 3 Np. Through its 6 S, Np shares edges with 6 Ce. That count leaves out K.", "The magnetic order is undecided, since the states that were compared may fill their orbitals differently.", "The band gap is indirect, from Γ to the zone-boundary point k = (0.5, 0.5, −0.5). Both edges of the gap belong to the majority spin. The least direct gap within one spin lies at a point near k = (0, 0.33, 0). r²SCAN puts the filled 5f levels of neptunium too high and the empty ones too low, so the real gap may be much wider than r²SCAN's. Here k is in the reciprocal axes of the conventional cell.", "Spin–orbit coupling changes the gap by at most a third, and on average narrows the direct gaps by under a third of the least one, so the bands are taken not to be inverted by it."]}, "run_times": {"relaxation_and_ground_state": ["The learned potential PET-OMat, first guess at the structure, which DFT may not use (11 atoms): 8 s on 4 vCPUs (Intel Xeon).", "r²SCAN+rVV10 single point, 6 runs (11 atoms, spin-polarised): from 1.7 min (36 k-points, light settings) to 11 min (42 k-points, light settings) on 4 vCPUs (Intel Xeon), summing to 34 min.", "r²SCAN+rVV10 single point, 12 runs (spin-polarised): from 67 s (22 atoms, 18 k-points, light settings) to 30 min (22 atoms, 147 k-points) on 16 vCPUs (Intel Xeon), summing to 74 min.", "r²SCAN+rVV10 single point (22 atoms, 147 k-points, spin-polarised): 56 min on 32 vCPUs (Intel Xeon).", "r²SCAN+rVV10 relaxation (11 atoms, 135 k-points, spin-polarised, 7 steps): 5.9 min on 16 vCPUs (Intel Xeon).", "r²SCAN+rVV10 relaxation, 2 runs (22 atoms, spin-polarised): 19 min (30 k-points, 8 steps) and 24 min (64 k-points, 2 steps) on 32 vCPUs (Intel Xeon).", "r²SCAN+rVV10 relaxation, stopped by an error (22 atoms, 30 k-points, spin-polarised): 2.7 min on 16 vCPUs (Intel Xeon).", "r²SCAN+rVV10 relaxation, with its SCF unconverged (22 atoms, 64 k-points, spin-polarised): 3.7 min on 16 vCPUs (Intel Xeon).", "r²SCAN+rVV10 single point with band energies, 3 runs (11 atoms, spin-polarised): from 4.3 min (36 k-points, bands at 16 k-points) to 11 min (135 k-points, bands at 137 k-points) on 16 vCPUs, summing to 20 min.", "r²SCAN+rVV10+SOC single point with band energies, 2 runs (11 atoms, 36 k-points): 7.1 min (bands at 16 k-points) and 11 min (with a search for the band edges over many further k-points) on 16 vCPUs (Intel Xeon).", "Together these used 89 vCPU-hours."]}}